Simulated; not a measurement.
{"series": "on α-cristobalite SiO₂(101) with 4.9 single silanols per nm²: first MEt₃ binds at O–H and loses Et as C₂H₆; and in this step the radical OH takes a hydrogen from the grafted group's Et", "what_changes": "the central atom M", "about": "These values are gathered from the members' own records, and the series may have further members that aren't given here. A pair of members is compared in the methods that have both. The methods disagree on it if two put it in opposite orders, each by more than any stated margin, and it's otherwise too close to tell if one is within that margin. Signs are counted likewise. A percentage is null where the mean size is within the margin. Agreement between methods doesn't show that they're right.", "quantities": [{"quantity": "the largest rise on the whole way from the reactants to the products, any desorption included, in eV", "methods_and_checks": ["Plane-wave PAW DFT on slabs in VASP 6.6.1, with no zero-point terms. A learned potential proposed the structures, r²SCAN+rVV10 converged them, and any other method is a single point on those. This sort of step hasn't been checked against measurements. Where 17 of our saddles' energies from the gas were set against experiments, mostly for small molecules on silicon and metals, r²SCAN+rVV10 was off by 0.38 eV on average (70% of their mean size), and too low in 16. On the same structures the error was 0.30 eV (55%) in rev-vdW-DF2, 0.28 eV (51%) in RPBE. These checks, and any counts of repeated searches, are from calculations in our DFT code, another code. On our DFT code's structures for 81 cases, VASP's barriers and energies differed from that code's by a mean 0.016 eV in r²SCAN+rVV10 (1.4% of their mean size), by 0.009 eV or less in HSE06-D3(BJ) and RPBE (under 1%), and by 0.031 eV in rev-vdW-DF2 (3%). In the 38 quickest of 64 cases that were repeated whole, r²SCAN+rVV10's values differed by a median 0.013 eV (1%). But three of those searches ended with another path or site, and had values up to fourfold, or 1.5 eV, apart. RPBE has no dispersion term, so can put a state that dispersion binds, as it does a large adsorbed molecule, far too high. The methods' agreement is therefore also counted without it."], "members": [{"member": "Al", "note": "No saddle was found. Its radical was aimed by rule, with no wider search.", "r²SCAN+rVV10": 0.48, "HSE06-D3(BJ)": 0.44, "rev-vdW-DF2": 0.47, "RPBE": 0.23}, {"member": "Ga", "note": "No saddle was found. Its radical was aimed by rule, with no wider search.", "r²SCAN+rVV10": 0.58, "HSE06-D3(BJ)": 0.55, "rev-vdW-DF2": 0.56, "RPBE": 0.31}], "agreement": {"margin": 0.03, "all methods but RPBE": {"on_each_member's_sign": {"agree": 2, "disagree": 0}, "on_each_pair's_order": {"agree": 1, "disagree": 0}}, "all methods": {"on_each_member's_sign": {"agree": 2, "disagree": 0}, "on_each_pair's_order": {"agree": 1, "disagree": 0}}, "HSE06-D3(BJ) against r²SCAN+rVV10": {"on_each_member's_sign": {"agree": 2, "disagree": 0}, "on_each_pair's_order": {"agree": 1, "disagree": 0}, "mean_difference": -0.035, "mean_absolute_difference_as_percent_of_the_mean_size": 6.6, "mean_absolute_difference_in_changes_between_members_as_percent_of_their_mean_size": 10.0}, "rev-vdW-DF2 against r²SCAN+rVV10": {"on_each_member's_sign": {"agree": 2, "disagree": 0}, "on_each_pair's_order": {"agree": 1, "disagree": 0}, "mean_difference": -0.015, "mean_absolute_difference_as_percent_of_the_mean_size": 2.8, "mean_absolute_difference_in_changes_between_members_as_percent_of_their_mean_size": 10.0}, "RPBE against r²SCAN+rVV10": {"on_each_member's_sign": {"agree": 2, "disagree": 0}, "on_each_pair's_order": {"agree": 1, "disagree": 0}, "mean_difference": -0.26, "mean_absolute_difference_as_percent_of_the_mean_size": 49.1, "mean_absolute_difference_in_changes_between_members_as_percent_of_their_mean_size": 20.0}}}, {"quantity": "the reaction energy, in eV", "methods_and_checks": ["Plane-wave PAW DFT on slabs in VASP 6.6.1, with no zero-point terms. A learned potential proposed the structures, r²SCAN+rVV10 converged them, and any other method is a single point on those. This sort of step hasn't been checked against measurements. Where 17 of our saddles' energies from the gas were set against experiments, mostly for small molecules on silicon and metals, r²SCAN+rVV10 was off by 0.38 eV on average (70% of their mean size), and too low in 16. On the same structures the error was 0.30 eV (55%) in rev-vdW-DF2, 0.28 eV (51%) in RPBE. These checks, and any counts of repeated searches, are from calculations in our DFT code, another code. On our DFT code's structures for 81 cases, VASP's barriers and energies differed from that code's by a mean 0.016 eV in r²SCAN+rVV10 (1.4% of their mean size), by 0.009 eV or less in HSE06-D3(BJ) and RPBE (under 1%), and by 0.031 eV in rev-vdW-DF2 (3%). In the 38 quickest of 64 cases that were repeated whole, r²SCAN+rVV10's values differed by a median 0.013 eV (1%). But three of those searches ended with another path or site, and had values up to fourfold, or 1.5 eV, apart. RPBE has no dispersion term, so can put a state that dispersion binds, as it does a large adsorbed molecule, far too high. The methods' agreement is therefore also counted without it."], "members": [{"member": "Al", "note": "Its radical was aimed by rule, with no wider search.", "r²SCAN+rVV10": -1.01, "HSE06-D3(BJ)": -0.95, "rev-vdW-DF2": -1.1, "RPBE": -1.01}, {"member": "Ga", "note": "Its radical was aimed by rule, with no wider search.", "r²SCAN+rVV10": -1.0, "HSE06-D3(BJ)": -0.94, "rev-vdW-DF2": -1.11, "RPBE": -1.09}], "agreement": {"margin": 0.03, "all methods but RPBE": {"on_each_member's_sign": {"agree": 2, "disagree": 0}, "on_each_pair's_order": {"agree": 0, "disagree": 0, "too_close_to_tell": 1}}, "all methods": {"on_each_member's_sign": {"agree": 2, "disagree": 0}, "on_each_pair's_order": {"agree": 0, "disagree": 0, "too_close_to_tell": 1}}, "HSE06-D3(BJ) against r²SCAN+rVV10": {"on_each_member's_sign": {"agree": 2, "disagree": 0}, "on_each_pair's_order": {"agree": 0, "disagree": 0, "too_close_to_tell": 1}, "mean_difference": 0.06, "mean_absolute_difference_as_percent_of_the_mean_size": 6.0, "mean_absolute_difference_in_changes_between_members_as_percent_of_their_mean_size": null}, "rev-vdW-DF2 against r²SCAN+rVV10": {"on_each_member's_sign": {"agree": 2, "disagree": 0}, "on_each_pair's_order": {"agree": 0, "disagree": 0, "too_close_to_tell": 1}, "mean_difference": -0.1, "mean_absolute_difference_as_percent_of_the_mean_size": 10.0, "mean_absolute_difference_in_changes_between_members_as_percent_of_their_mean_size": null}, "RPBE against r²SCAN+rVV10": {"on_each_member's_sign": {"agree": 2, "disagree": 0}, "on_each_pair's_order": {"agree": 0, "disagree": 0, "too_close_to_tell": 1}, "mean_difference": -0.045, "mean_absolute_difference_as_percent_of_the_mean_size": 4.5, "mean_absolute_difference_in_changes_between_members_as_percent_of_their_mean_size": null}}}]}